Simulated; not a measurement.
{"formula": "SrCu(CO3)2", "space_group": "P-1", "property": "magnetic ordering temperature, exchange couplings and magnons", "method": {"name": "r²SCAN+U (U = 3 eV on Cu) fit to collinear orders' energies, with a classical Monte Carlo", "program": "The DFT code and UppASD 6.0.2", "known_error": "Our tests had too few crystals with such spins to give its error."}, "notes": ["These values belong to the calculated collinear order, which may well not be the real one, and another order would have others.", "The couplings are from the energies of collinear orders, with the relaxed crystal held. 38 runs were made, in cells of up to 40 atoms. The k-meshes have 24 to 60 points.", "Without a U, this fit gave KCuF₃ five times its measured temperature, so with spins on Cu its temperatures may be far too high.", "The Curie–Weiss temperature is much rougher than an ordering temperature, and can have the wrong sign where couplings compete.", "A coupling's neighbours are the number of such pairs that an atom of its first site has, on average.", "With the same couplings, quantum spins S would have mean-field and Curie–Weiss temperatures (S + 1)/S times as large as these classical ones.", "With a U the couplings and magnons may still be too strong. Classical spins order too low, which can hide that in the temperature.", "The remaining notes are on the crystal's structure and ground state.", "In our tests on ten oxides and oxychlorides of divalent Cu, the gap in r²SCAN with a U missed measured ones by 0.4 eV on average, and was from 1.0 too narrow to 0.4 too wide.", "r²SCAN+U can choose the wrong magnetic order, or give one to a crystal that really has none.", "With a U, an order of the d orbitals can distort a crystal far more than it really does."], "caution": "Some of these results are doubtful; see the notes after them.", "values": {"curie_temperature_K": 3.1, "mean_field_temperature_K": 8.7, "curie_weiss_temperature_K": 8.7, "model_keeps_the_order": true, "magnon_bandwidth_meV": 9.0, "spin_wave_stiffness_meV_Å2": 4.7, "exchange_stiffness_pJ_per_m": 0.02, "mean_spins_with_what_they_induce_μB": {"Cu": 1.0}, "chief_couplings": [{"pair": "Cu–Cu", "distance_Å": 4.64, "neighbours": 2, "J_meV": 1.04}, {"pair": "Cu–Cu", "distance_Å": 5.1, "neighbours": 2, "J_meV": 0.03}, {"pair": "Cu–Cu", "distance_Å": 5.12, "neighbours": 2, "J_meV": 0.07}, {"pair": "Cu–Cu", "distance_Å": 6.05, "neighbours": 2, "J_meV": 0.0}, {"pair": "Cu–Cu", "distance_Å": 6.37, "neighbours": 2, "J_meV": 0.01}, {"pair": "Cu–Cu", "distance_Å": 6.41, "neighbours": 2, "J_meV": 0.0}, {"pair": "Cu–Cu", "distance_Å": 7.67, "neighbours": 2, "J_meV": -0.01}, {"pair": "Cu–Cu", "distance_Å": 8.16, "neighbours": 2, "J_meV": 0.01}, {"pair": "Cu–Cu", "distance_Å": 8.34, "neighbours": 2, "J_meV": 0.0}, {"pair": "Cu–Cu", "distance_Å": 9.17, "neighbours": 2, "J_meV": 0.0}, {"pair": "Cu–Cu", "distance_Å": 9.28, "neighbours": 2, "J_meV": -0.04}]}, "structure": {"cell": {"a": 4.642, "b": 5.101, "c": 6.046, "alpha": 69.62, "beta": 71.76, "gamma": 63.19}, "sites": [["Sr", "1a", 0, 0, 0], ["Cu", "1h", 0.5, 0.5, 0.5], ["C", "2i", 0.1969, 0.2855, 0.2771], ["O", "2i", 0.1006, 0.6706, 0.7264], ["O", "2i", 0.2427, 0.5089, 0.2951], ["O", "2i", 0.4283, 0.0382, 0.2462]], "relaxed_in": "r²SCAN+U (U = 3 eV on Cu)", "starting_structure": "a calculated one from the Alexandria database"}, "ground_state": {"method": "r²SCAN+U", "program": "dft", "energy_above_hull_meV_per_atom": 21, "magnetic_order": "ferromagnetic", "kind_of_order_is_decided_in_this_method": false}, "notes_on_the_results": {"notes": ["They are fitted to E = −Σ J e·e over pairs of unit vectors, so a positive J favours parallel spins. There are 16 couplings, out to 9.4 Å, which take in those of longer bonds. Of the couplings, 5 are too small to tell from none, and taken as none. The fit misses the energies by 0.00 meV per spin, where those energies span 2.2 meV per spin.", "All of one atom's couplings add up to: Cu +2.24 meV.", "In the model this order is stable against every small turn, so no spiral, canting or other order lies lower.", "In one direction its order has next to no stiffness, since its layers or chains are hardly coupled or since couplings cancel, and a lone layer or chain of such spins never quite orders. So the Monte Carlo's figure is only an estimate: the temperature at which the order spreads across the finite sample that was simulated, or across one of its layers. Whether and where the real crystal orders would depend on its anisotropy and on quantum fluctuations, which are left out.", "The magnons are from linear spin-wave theory without anisotropy. Their stiffness is the geometric mean of three principal values that run from 0.49 to 39 meV Å².", "The remaining notes are on the crystal's structure and ground state.", "The crystal's relaxation began in space group R-3 with 10 atoms in the primitive cell, and didn't keep that symmetry.", "The magnetic order is undecided, since the lowest states are too close to rank with confidence.", "The gap depends on the order: in r²SCAN+U and on the same k-points, another state, with opposed spins and no net moment, has a gap that is 0.06 eV wider."]}, "run_times": {"this_property": ["r²SCAN+U single point, 38 runs (spin-polarised): from 7 s (20 atoms, 40 k-points) to 22 s (40 atoms, 3×3×3 k-mesh) on 16 vCPUs (AMD EPYC), summing to 10 min.", "UppASD, classical Heisenberg Monte Carlo temperature scan with the model's ground state and spin waves (1 spin and 11 couplings per cell, supercells of some thousands of spins): 36 s on 16 vCPUs (AMD EPYC).", "Together these used 2.8 vCPU-hours."]}}